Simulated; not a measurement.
{"formula": "Al7BN8", "space_group": "Cm", "property": "a dopant's or impurity's charge states, levels and formation energy", "of": {"defect": "Sb on Al's site", "site": ["Al", "4b", 0.3422, 0.2447, 0.1726]}, "series": ["Guests on Al's site in Al7BN8 (Cm)", "Sb on Al's site in different crystals"], "results": {"r²SCAN": {"method": {"name": "r²SCAN supercell at one k-point, searched from several starting structures in PBEsol, corrected for its size, and set against HSE06's band edges, with the energies of the states that are stable or nearly so from a larger supercell of 240 atoms", "program": "VASP 6.6.1 for the supercells and the alignment of the band edges, and our DFT code for the host's permittivities, gap in HSE06 and competing phases, with our own scripts for the search, the relaxations and the size correction", "known_error": "As it's run here, against 16 measured levels of s and p elements on a site (12 in Si or Ge), this method was 0.09 eV off on average, or 7% of the gap (34% at worst), where guessing mid-gap is 31% off. That passed our mark. It gave no value for 2 more. The tests of the method as it's run here weren't blind: the calculation, and our rules for which values count, were refined after results on those cases had been seen, though nothing was fitted to them. Formation energies were checked only for 8 interstitial 3d metals in Si, and were 0.43 eV (16%) from measured ones on average, and mostly too low.", "formation_energies": "They are VASP's, all lowered by 0.03 eV, which is our DFT code's difference from it on single points at a charge of +2, each with its own elements. That is because VASP's PAW files here are lighter."}, "values": {"host_band_gap_in_HSE06_eV": 5.08, "stable_charges": [2, 1, 0, -2, -3], "transition_levels": [{"charges": "+2/+1", "above_valence_band_eV": 2.76, "below_conduction_band_eV": 2.33}, {"charges": "+1/0", "above_valence_band_eV": 2.95, "below_conduction_band_eV": 2.14}, {"charges": "0/-2", "above_valence_band_eV": 4.52, "below_conduction_band_eV": 0.56}, {"charges": "-2/-3", "above_valence_band_eV": 5.07, "below_conduction_band_eV": 0.02}], "formation_energy_with_fermi_level_at_valence_band_top_eV": {"+2": -1.32, "+1": 1.44, "0": 4.39, "-1": 9.11, "-2": 13.43, "-3": 18.5, "-4": 24.05}, "formation_energy_with_fermi_level_in_mid_gap_eV": 3.76, "growth_for_these_energies": {"favours_the_defect": "most", "chemical_potentials_from_elements_at_0_K_eV": {"Sb": 0.0, "Al": -2.23}, "in_equilibrium_with": ["the phases into which the crystal would decompose, in its place", "N₂ gas at 1000 K and 1 bar", "elemental Sb", "solid AlN from the Materials Project"]}, "unpaired_electrons": {"+2": 0, "+1": 1, "0": 0, "-2": 0, "-3": 1}, "capture_of_a_carrier": {"charge_before": 1, "captures": "hole", "zero_phonon_line_eV": 2.76, "relaxation_energy_eV": 1.2, "mean_phonon_energy_meV": 67, "huang_rhys_factor": 17.8, "classical_barrier_to_nonradiative_capture_eV": 0.51, "emission_peak_if_radiative_eV": 1.56, "emission_width_at_300_K_eV": 0.72}}, "bader_charges": {"method": "Bader's partition of r²SCAN's density in our DFT code, on VASP's structures and spins, in units of e. They are usually much smaller than formal charges.", "by_the_cell's_charge": {"+2": {"guest": 2.36, "atom_that_it_replaces": 2.5, "nearest_neighbours": [{"element": "N", "count": 4, "mean_charge": -2.06, "in_the_perfect_crystal": -2.45}]}, "+1": {"guest": 1.85, "atom_that_it_replaces": 2.5, "nearest_neighbours": [{"element": "N", "count": 4, "mean_charge": -2.13, "in_the_perfect_crystal": -2.45}]}, "0": {"guest": 1.44, "atom_that_it_replaces": 2.5, "nearest_neighbours": [{"element": "N", "count": 4, "mean_charge": -2.21, "in_the_perfect_crystal": -2.45}]}, "−2": {"guest": 0.32, "atom_that_it_replaces": 2.5, "nearest_neighbours": [{"element": "N", "count": 3, "mean_charge": -2.23, "in_the_perfect_crystal": -2.44}]}, "−3": {"guest": -0.27, "atom_that_it_replaces": 2.5, "nearest_neighbours": [{"element": "N", "count": 3, "mean_charge": -2.28, "in_the_perfect_crystal": -2.44}]}}}, "second_code": {"method": "Our DFT code repeated the stable states in r²SCAN as single points on VASP's structures and spins, with its own PAW files and its own energies of the elements. It then searched each for a lower electronic state, with the spin free and the atoms held. The structures, the band edges, any change in a larger supercell and any hydrogen-like estimate are taken from the first calculation, so those aren't checked.", "levels_above_valence_band": {"(+2/+1)": {"VASP_eV": 2.76, "dft_eV": 2.79, "difference_as_percent_of_the_gap": 0.5}, "(+1/0)": {"VASP_eV": 2.95, "dft_eV": 2.94, "difference_as_percent_of_the_gap": -0.2}, "(0/−2)": {"VASP_eV": 4.52, "dft_eV": 4.51, "difference_as_percent_of_the_gap": -0.3}, "(−2/−3)": {"VASP_eV": 5.07, "dft_eV": 5.03, "difference_as_percent_of_the_gap": -0.7}}, "formation_energy_from_the_elements_in_mid_gap": {"VASP_eV": 6.02, "dft_eV": 5.99, "difference_as_percent": -0.6}, "search_by_charge": {"+2": "It found no state more than 0.05 eV lower.", "+1": "It found no state more than 0.05 eV lower.", "0": "It found no state more than 0.05 eV lower.", "−2": "It found no state more than 0.05 eV lower.", "−3": "It found no state more than 0.05 eV lower."}}, "g0w0": {"method": "Our DFT code ran G₀W₀ from r²SCAN, without spin–orbit coupling, on the host's own cell, with a k-mesh of 3×3×3, and on the defect's closed shells, with the supercell's 96 sites and one k-point. A closed shell's quasiparticle gives the level with the atoms held, and our own code corrects that for the cell's size, taking its charge as a point. VASP's energy of the relaxation that follows is added where an electron leaves, and subtracted where one arrives. A level that takes several electrons at once is the mean of its steps. These levels weren't converged in the cell's size or checked against measurements, and a d or f level can depend strongly on the functional from which G₀W₀ starts.", "host's_gap_eV": 5.84, "levels": {"(+2/+1)": {"r²SCAN's_level_as_percent_of_HSE06's_gap": 54, "G₀W₀'s_level_above_its_valence_band_eV": 3.08, "as_percent_of_its_gap": 53, "steps": [{"from_charge": 2, "to_charge": 1, "G₀W₀'s_level_with_the_atoms_held_eV": 4.3, "r²SCAN's_relaxation_energy_eV": 1.28, "change_in_a_larger_supercell_eV": 0.05}]}, "(+1/0)": {"r²SCAN's_level_as_percent_of_HSE06's_gap": 58, "G₀W₀'s_level_above_its_valence_band_eV": 3.11, "as_percent_of_its_gap": 53, "steps": [{"from_charge": 0, "to_charge": 1, "G₀W₀'s_level_with_the_atoms_held_eV": 2.17, "r²SCAN's_relaxation_energy_eV": 0.95}]}, "(0/−2)": {"r²SCAN's_level_as_percent_of_HSE06's_gap": 89, "G₀W₀'s_level_above_its_valence_band_eV": 4.81, "as_percent_of_its_gap": 82, "steps": [{"from_charge": 0, "to_charge": -1, "G₀W₀'s_level_with_the_atoms_held_eV": 5.97, "r²SCAN's_relaxation_energy_eV": 0.93, "change_in_a_larger_supercell_eV": 0.07}, {"from_charge": -2, "to_charge": -1, "G₀W₀'s_level_with_the_atoms_held_eV": 3.71, "r²SCAN's_relaxation_energy_eV": 0.78, "change_in_a_larger_supercell_eV": 0.03}]}, "(−2/−3)": {"r²SCAN's_level_as_percent_of_HSE06's_gap": 100, "G₀W₀'s_level_above_its_valence_band_eV": 5.46, "as_percent_of_its_gap": 93, "steps": [{"from_charge": -2, "to_charge": -3, "G₀W₀'s_level_with_the_atoms_held_eV": 6.67, "r²SCAN's_relaxation_energy_eV": 1.04, "change_in_a_larger_supercell_eV": -0.17}]}}}}, "HSE06": {"method": {"name": "HSE06 supercell at one k-point, with the atoms relaxed from where r²SCAN left them after a search in PBEsol, and corrected for its size, with r²SCAN's changes of energy in a larger supercell of 240 atoms", "program": "Our DFT code, after the semilocal runs in VASP 6.6.1, with our own scripts for the search, the relaxations and the size correction", "known_error": "As it's run here, against 18 measured levels of s and p elements on a site (13 in Si or Ge), this method was 0.08 eV off on average, or 9% of the gap (36% at worst), and mostly too high, where guessing mid-gap is 32% off. That passed our mark. The tests of the method as it's run here weren't blind: the calculation, and our rules for which values count, were refined after results on those cases had been seen, though nothing was fitted to them."}, "values": {"host_band_gap_eV": 5.04, "stable_charges": [2, 1, 0, -2, -3], "transition_levels": [{"charges": "+2/+1", "above_valence_band_eV": 2.75, "below_conduction_band_eV": 2.29}, {"charges": "+1/0", "above_valence_band_eV": 2.78, "below_conduction_band_eV": 2.27}, {"charges": "0/-2", "above_valence_band_eV": 4.41, "below_conduction_band_eV": 0.63}, {"charges": "-2/-3", "above_valence_band_eV": 5.01, "below_conduction_band_eV": 0.04}], "capture_of_a_carrier": {"charge_before": 1, "captures": "hole", "zero_phonon_line_eV": 2.75, "relaxation_energy_eV": 1.35, "mean_phonon_energy_meV": 70, "huang_rhys_factor": 19.3, "classical_barrier_to_nonradiative_capture_eV": 0.37, "emission_peak_if_radiative_eV": 1.41, "emission_width_at_300_K_eV": 0.77}}}, "DD-RSH-CAM": {"method": {"name": "DD-RSH-CAM supercell at one k-point, with the atoms relaxed from where r²SCAN left them after a search in PBEsol, and corrected for its size, with r²SCAN's changes of energy in a larger supercell of 240 atoms", "program": "Our DFT code, after the semilocal runs in VASP 6.6.1, with our own scripts for the search, the relaxations and the size correction", "known_error": "As it's run here, against 16 measured levels of s and p elements on a site (13 in Si or Ge), this method was 0.10 eV off on average, or 10% of the gap (42% at worst), and mostly too high, where guessing mid-gap is 31% off. That passed our mark. It gave no value for 2 more. The tests of the method as it's run here weren't blind: the calculation, and our rules for which values count, were refined after results on those cases had been seen, though nothing was fitted to them."}, "values": {"host_band_gap_eV": 5.89, "stable_charges": [2, 1, 0, -2, -3], "transition_levels": [{"charges": "+2/+1", "above_valence_band_eV": 3.38, "below_conduction_band_eV": 2.52}, {"charges": "+1/0", "above_valence_band_eV": 3.41, "below_conduction_band_eV": 2.49}, {"charges": "0/-2", "above_valence_band_eV": 5.0, "below_conduction_band_eV": 0.9}, {"charges": "-2/-3", "above_valence_band_eV": 5.45, "below_conduction_band_eV": 0.44}], "capture_of_a_carrier": {"charge_before": 1, "captures": "hole", "zero_phonon_line_eV": 3.38, "relaxation_energy_eV": 1.42, "mean_phonon_energy_meV": 71, "huang_rhys_factor": 20.0, "classical_barrier_to_nonradiative_capture_eV": 0.68, "emission_peak_if_radiative_eV": 1.96, "emission_width_at_300_K_eV": 0.8}}}}, "agreement": "The functionals r²SCAN, HSE06 and DD-RSH-CAM agree that this defect can turn positive (a donor level) or negative (an acceptor level), and that it is stable at a charge of +2, +1, 0, −2 and −3. A level counts here however deep it is, and needn't dope the crystal. Of the levels that can be compared, (−2/−3) differs most: r²SCAN, HSE06 and DD-RSH-CAM put it 100%, 99% and 93% of the way up their gaps, and differ by 7% of the gap. These results aren't independent: the hybrids start from r²SCAN's structures and spins, or from each other's, and try no other charge, and r²SCAN takes HSE06's band edges.", "formation_energy_from_the_elements_in_mid_gap": {"about": "The guest comes from its element at 0 K, and any atom that it replaces returns to its own, so no compound limits their chemical potentials. The Fermi level is in the middle of HSE06's gap, and each method has its own lowest charge there. The elements have r²SCAN's structures and magnetic orders in each method, but for weak moments and moves worth under 0.05 eV, and any change that r²SCAN found in a larger supercell is added in each. Unless it's noted otherwise, the r²SCAN and rev-vdW-DF2 values are VASP's, shifted by our DFT code's difference from it on single points in r²SCAN. The HSE06 value comes from the same code and supercells as its levels, with no dispersion forces. The rev-vdW-DF2 value comes from single points in VASP on r²SCAN's structures and spins, at each charge within 0.5 eV of the lowest in r²SCAN. HSE06's and rev-vdW-DF2's formation energies haven't been checked against measurements.", "r²SCAN": {"program": "VASP, shifted towards our DFT code", "charge": 2, "energy_eV": 5.99}, "HSE06": {"program": "our DFT code", "charge": 2, "energy_eV": 5.96, "by_charge_with_fermi_level_at_valence_band_top_eV": {"+2": 0.92, "+1": 3.67, "0": 6.45, "−2": 15.28, "−3": 20.28}}, "rev-vdW-DF2": {"program": "VASP, shifted towards our DFT code", "charge": 2, "energy_eV": 6.06}, "agreement": {"on_the_sign": "they agree", "spread_eV": 0.1, "spread_as_percent_of_the_mean_size": 2}}, "explaining_quantities": {"about": "These are for the first supercell, and the charges that came out stable, except those whose energy is only an estimate. Each functional relaxes from the last one's structure, and stops once it's predicted to gain under 8 meV more (16 in r²SCAN, after its first step), so distances may be a few hundredths of an Å off its own minimum, or still the last one's. One k-point can split bonds that should be equal, by as much as 6% for a soft centre in a narrow gap, and so a splitting of that size doesn't show a real distortion. A guest's move off its site may be false too. Orbitals are Kohn–Sham ones at the supercell's one k-point, which misses the band edges, and count from that functional's own valence-band top with no correction for the cell's charge, so they aren't transition levels. The nearest atoms needn't all be bonded.", "host_band_edges_on_r²SCAN's_structure_with_the_mean_potentials_aligned": {"r²SCAN": {"valence_band_top_eV": 0.0, "conduction_band_bottom_eV": 4.35}, "HSE06": {"valence_band_top_eV": -0.65, "conduction_band_bottom_eV": 4.43}}, "host_static_permittivity_in_r²SCAN_principal_values": [8.9, 9.5, 9.6], "r²SCAN": {"moments_and_shares": "within VASP's atomic spheres", "nearest_atoms_of_the_replaced_atom_Å": {"N": [1.85, 1.88, 1.93, 1.93]}, "by_charge": {"+2": {"no_atom_moved_in_this_functional": true, "nearest_atoms_Å": {"N": [1.96, 2.0, 2.01, 2.01]}, "guest_off_its_site_Å": 0.05, "largest_move_of_a_host_atom_Å": 0.11, "the_cell's_moment_μB": 0, "highest_filled_orbital": {"eV": -0.26, "percent_on_the_guest": 0}, "lowest_empty_orbital": {"eV": 3.4, "percent_on_the_guest": 27}}, "+1": {"no_atom_moved_in_this_functional": true, "nearest_atoms_Å": {"N": [2.02, 2.05, 2.11, 2.11]}, "guest_off_its_site_Å": 0.19, "largest_move_of_a_host_atom_Å": 0.28, "the_cell's_moment_μB": 1, "moment_on_the_guest_μB": 0.14, "highest_filled_orbital": {"eV": 1.85, "percent_on_the_guest": 24}, "lowest_empty_orbital": {"eV": 3.11, "percent_on_the_guest": 25}}, "0": {"nearest_atoms_Å": {"N": [2.07, 2.08, 2.13, 2.14]}, "guest_off_its_site_Å": 0.34, "largest_move_of_a_host_atom_Å": 0.37, "the_cell's_moment_μB": 0, "highest_filled_orbital": {"eV": 1.96, "percent_on_the_guest": 22}, "lowest_empty_orbital": {"eV": 4.51, "percent_on_the_guest": 30}}, "-2": {"nearest_atoms_Å": {"N": [2.15, 2.17, 2.19], "Al": [2.73]}, "guest_off_its_site_Å": 0.37, "largest_move_of_a_host_atom_Å": 0.84, "the_cell's_moment_μB": 0, "highest_filled_orbital": {"eV": 2.72, "percent_on_the_guest": 34}, "lowest_empty_orbital": {"eV": 4.44, "percent_on_the_guest": 36}}, "-3": {"nearest_atoms_Å": {"N": [2.22, 2.28, 2.44], "Al": [2.72, 2.73, 2.75]}, "guest_off_its_site_Å": 0.45, "largest_move_of_a_host_atom_Å": 0.77, "the_cell's_moment_μB": 1, "moment_on_the_guest_μB": 0.21, "highest_filled_orbital": {"eV": 3.09, "percent_on_the_guest": 35}, "lowest_empty_orbital": {"eV": 3.98, "percent_on_the_guest": 35}}}}, "HSE06": {"moments_and_shares": "Hirshfeld's and Voronoi's, in our DFT code", "nearest_atoms_of_the_replaced_atom_Å": {"N": [1.85, 1.88, 1.93, 1.93]}, "by_charge": {"+2": {"nearest_atoms_Å": {"N": [1.95, 1.98, 1.99, 1.99]}, "guest_off_its_site_Å": 0.05, "largest_move_of_a_host_atom_Å": 0.11, "the_cell's_moment_μB": 0, "highest_filled_orbital": {"eV": -0.27, "percent_on_the_guest": 0}, "lowest_empty_orbital": {"eV": 4.48, "percent_on_the_guest": 23}}, "+1": {"nearest_atoms_Å": {"N": [2.0, 2.03, 2.09, 2.09]}, "guest_off_its_site_Å": 0.2, "largest_move_of_a_host_atom_Å": 0.27, "the_cell's_moment_μB": 1, "moment_on_the_guest_μB": 0.25, "highest_filled_orbital": {"eV": 2.01, "percent_on_the_guest": 25}, "lowest_empty_orbital": {"eV": 3.87, "percent_on_the_guest": 23}}, "0": {"nearest_atoms_Å": {"N": [2.05, 2.06, 2.12, 2.13]}, "guest_off_its_site_Å": 0.33, "largest_move_of_a_host_atom_Å": 0.36, "the_cell's_moment_μB": 0, "highest_filled_orbital": {"eV": 2.07, "percent_on_the_guest": 22}, "lowest_empty_orbital": {"eV": 5.25, "percent_on_the_guest": 17}}, "-2": {"nearest_atoms_Å": {"N": [2.13, 2.16, 2.18], "Al": [2.72]}, "guest_off_its_site_Å": 0.37, "largest_move_of_a_host_atom_Å": 0.85, "the_cell's_moment_μB": 0, "highest_filled_orbital": {"eV": 2.9, "percent_on_the_guest": 30}, "lowest_empty_orbital": {"eV": 5.34, "percent_on_the_guest": 24}}, "-3": {"nearest_atoms_Å": {"N": [2.2, 2.28, 2.41], "Al": [2.72, 2.74, 2.75]}, "guest_off_its_site_Å": 0.45, "largest_move_of_a_host_atom_Å": 0.78, "the_cell's_moment_μB": 1, "moment_on_the_guest_μB": 0.31, "highest_filled_orbital": {"eV": 3.39, "percent_on_the_guest": 29}, "lowest_empty_orbital": {"eV": 4.72, "percent_on_the_guest": 25}}}}, "DD-RSH-CAM": {"moments_and_shares": "Hirshfeld's and Voronoi's, in our DFT code", "nearest_atoms_of_the_replaced_atom_Å": {"N": [1.85, 1.88, 1.93, 1.93]}, "by_charge": {"+2": {"nearest_atoms_Å": {"N": [1.94, 1.98, 1.98, 1.99]}, "guest_off_its_site_Å": 0.04, "largest_move_of_a_host_atom_Å": 0.11, "the_cell's_moment_μB": 0, "highest_filled_orbital": {"eV": -0.28, "percent_on_the_guest": 0}, "lowest_empty_orbital": {"eV": 5.54, "percent_on_the_guest": 21}}, "+1": {"nearest_atoms_Å": {"N": [2.0, 2.02, 2.09, 2.09]}, "guest_off_its_site_Å": 0.2, "largest_move_of_a_host_atom_Å": 0.26, "the_cell's_moment_μB": 1, "moment_on_the_guest_μB": 0.24, "highest_filled_orbital": {"eV": 2.14, "percent_on_the_guest": 26}, "lowest_empty_orbital": {"eV": 4.93, "percent_on_the_guest": 23}}, "0": {"nearest_atoms_Å": {"N": [2.04, 2.05, 2.11, 2.13]}, "guest_off_its_site_Å": 0.3, "largest_move_of_a_host_atom_Å": 0.35, "the_cell's_moment_μB": 0, "highest_filled_orbital": {"eV": 2.35, "percent_on_the_guest": 23}, "lowest_empty_orbital": {"eV": 6.29, "percent_on_the_guest": 14}}, "-2": {"nearest_atoms_Å": {"N": [2.12, 2.16, 2.18], "Al": [2.73]}, "guest_off_its_site_Å": 0.37, "largest_move_of_a_host_atom_Å": 0.85, "the_cell's_moment_μB": 0, "highest_filled_orbital": {"eV": 3.11, "percent_on_the_guest": 31}, "lowest_empty_orbital": {"eV": 6.29, "percent_on_the_guest": 23}}, "-3": {"nearest_atoms_Å": {"N": [2.2, 2.28, 2.43], "Al": [2.72, 2.72, 2.73, 2.75]}, "guest_off_its_site_Å": 0.47, "largest_move_of_a_host_atom_Å": 0.79, "the_cell's_moment_μB": 1, "moment_on_the_guest_μB": 0.31, "highest_filled_orbital": {"eV": 3.46, "percent_on_the_guest": 30}, "lowest_empty_orbital": {"eV": 5.61, "percent_on_the_guest": 25}}}}}, "structure": {"host": {"relaxed_in": "r²SCAN", "relaxed_by": "our DFT code", "cell": {"a": 9.766, "b": 6.092, "c": 7.183, "beta": 132.7}, "sites": [["Al", "2a", 0, 0, 0], ["Al", "2a", 0.0951, 0, 0.6771], ["Al", "2a", 0.5158, 0, 0.004], ["Al", "4b", 0.2637, 0.2519, 0.5113], ["Al", "4b", 0.3422, 0.2447, 0.1726], ["B", "2a", 0.5887, 0, 0.6741], ["N", "2a", 0.3234, 0, 0.0039], ["N", "2a", 0.4203, 0, 0.671], ["N", "2a", 0.7938, 0, 0.9766], ["N", "2a", 0.9055, 0, 0.6749], ["N", "4b", 0.0727, 0.2707, 0.5221], ["N", "4b", 0.1504, 0.2458, 0.1743]], "starting_structure": "an ordered model of a disordered alloy, made by putting other elements into a structure from the Materials Project or the Crystallography Open Database and relaxing it with the learned potential PET-OMat"}, "defect_in_r²SCAN": {"supercell_vectors_Å": [[9.766, 0.0, 0.005], [4.883, -9.137, 0.003], [-0.018, 0.0, -10.558]], "the_16_nearest_atoms_from_the_guest_by_charge_Å": {"+2": [["N", 0.64, -1.59, -0.96], ["N", -2.0, 0.0, -0.01], ["N", 0.56, -0.09, 1.92], ["N", 0.49, 1.62, -1.07], ["N", 2.91, 0.04, -0.01], ["Al", 2.42, 1.58, -0.94], ["Al", -0.05, -3.07, -0.01], ["Al", -2.46, 1.59, -0.95], ["Al", 2.52, 0.02, 1.81], ["Al", -2.51, 0.03, 1.82], ["Al", -0.06, -1.53, -2.7], ["B", -0.1, -1.59, 2.69], ["Al", 2.57, -1.54, -0.93], ["Al", -0.04, 1.6, 2.7], ["B", -0.11, 1.55, -2.75], ["Al", -0.05, 3.16, 0.02]], "+1": [["N", 0.59, -1.66, -0.99], ["N", -2.04, -0.15, -0.1], ["N", 0.56, -0.37, 2.0], ["N", 0.49, 1.55, -1.34], ["N", 2.9, -0.09, -0.08], ["Al", -0.04, 1.41, 2.59], ["Al", 2.39, 1.44, -1.04], ["Al", -0.05, 2.99, -0.09], ["Al", -2.48, 1.43, -1.03], ["Al", 2.49, -0.15, 1.75], ["Al", -2.52, -0.14, 1.74], ["B", -0.08, -1.72, 2.64], ["Al", 2.51, -1.66, -1.0], ["Al", -0.06, -3.17, -0.07], ["B", -0.09, 1.45, -2.83], ["Al", -0.06, -1.64, -2.75]], "0": [["N", -2.04, -0.28, -0.16], ["N", 0.57, -1.72, -1.02], ["N", 0.54, -0.6, 1.97], ["N", 0.48, 1.43, -1.52], ["Al", -0.04, 1.25, 2.45], ["Al", -0.05, 2.79, -0.16], ["Al", 2.35, 1.3, -1.13], ["N", 2.91, -0.22, -0.14], ["Al", 2.44, -0.31, 1.68], ["Al", -2.47, 1.3, -1.1], ["Al", -2.53, -0.28, 1.67], ["B", -0.07, -1.87, 2.6], ["Al", 2.48, -1.77, -1.05], ["B", -0.08, 1.34, -2.94], ["Al", -0.07, -3.27, -0.13], ["Al", -0.07, -1.74, -2.79]], "-2": [["N", 0.66, -1.77, -1.02], ["N", 0.54, 1.43, -1.54], ["N", 0.55, -0.63, 2.02], ["Al", -0.04, 1.21, 2.44], ["Al", -0.04, 2.72, -0.14], ["N", -2.81, -0.4, -0.1], ["Al", 2.36, 1.22, -1.04], ["Al", 2.4, -0.3, 1.63], ["Al", -2.52, 1.18, -1.02], ["N", 3.08, -0.29, -0.14], ["Al", -2.6, -0.3, 1.69], ["B", -0.1, 1.3, -2.9], ["B", -0.1, -1.88, 2.61], ["Al", -0.08, -1.77, -2.73], ["Al", -0.07, -3.26, -0.12], ["Al", 2.56, -1.81, -1.03]], "-3": [["N", 0.45, 1.47, -1.59], ["N", 0.46, -0.54, 2.17], ["N", 0.67, -1.99, -1.24], ["Al", -0.14, 1.27, 2.4], ["Al", -0.13, 2.72, -0.21], ["Al", 2.29, -0.31, 1.49], ["Al", 2.27, 1.16, -1.1], ["N", -2.81, -0.41, -0.19], ["Al", -2.58, 1.18, -1.1], ["Al", -2.66, -0.27, 1.6], ["N", 3.09, -0.35, -0.25], ["B", -0.17, 1.31, -2.94], ["B", -0.32, -1.53, 2.83], ["Al", 2.51, -1.86, -1.14], ["Al", -0.1, -3.36, -0.29], ["Al", -0.13, -1.82, -2.85]]}}}, "notes": {"on all the methods": ["Charges from +2 to −4 were calculated, in a supercell of 96 atoms whose images lie 9.8 Å apart. There, at one mean-value k-point, away from Γ, VASP relaxed 147 defect structures with PBEsol, and then, with r²SCAN, the best at each charge that the defect held. A relaxation stops, often at its first step in the second functional, once it is predicted to gain under 4 meV more in the first or 8 meV in the second (16 after its first step), and that gain is counted. One that runs out of steps may have up to 50 meV left. The size correction (after Kumagai and Oba) uses a static permittivity of 8.9 to 9.6 by axis. Of the structures in PBEsol, 40 began from random distortions on the reported site, at charges of +2, +1, 0, −1, −2 and −3. Where PBEsol left other forms near the best there, the lowest few were relaxed in r²SCAN too. Last, five in PBEsol began from the best structure of a nearby charge. That stage, with its finds carried to nearby charges, lowered the first supercell's own state by 0.28 eV at −3. Each of three sites of Al had its own search through the charges. The numbers here are for the site Al5, on which the defect costs least in r²SCAN, to within 0.05 eV, at a charge of 0. Of the five sites that Al has, only three were calculated.", "The levels on the other sites are only for information, and are from r²SCAN's energies in the first supercell, counted from HSE06's valence-band top. On Al4 it costs 0.16 eV more in mid-gap, and has (+2/+1) at 2.80 eV; (+1/0) at 3.00 eV; (0/−1) at 4.58 eV; (−1/−2) at 4.92 eV. On Al3 it costs 0.35 eV more in mid-gap, and has (+2/0) at 2.94 eV; (0/−2) at 4.87 eV.", "Only the nearest neighbours are listed, so longer bonds may be left out.", "An element's sites are numbered in the order in which the structure lists them.", "Every value leaves out spin–orbit coupling, which in r²SCAN hardly changes the host's gap.", "The host was relaxed with its symmetry kept. On a coarser k-mesh that both codes took, VASP's gap with the supercell's PAW files differs from our DFT code's in HSE06 by −0.005 eV (−0.1%), and in DD-RSH-CAM by −0.019 eV (−0.3%).", "DD-RSH-CAM's share of exact exchange comes from the electronic permittivity in r²SCAN, and wasn't made self-consistent. Fitted to the screening in the random-phase approximation on r²SCAN's bands, its inverse range is 1.45 Å⁻¹.", "The search can still miss a lower structure. In 91 settled defects of a random sample, twelve further random starting structures at each charge that they held lowered the least energy at some Fermi level by over 0.1 eV in 11, in r²SCAN's first supercell. The median of those falls was 0.4 eV (17% of the gap), and the largest 1.9 eV. Counting unstable charges too, 27 of 424 states fell by over 0.1 eV. This record's values include no such further random structures.", "At a charge of −3, the stage with random starts replaced the search's earlier state, for a gain of under 0.5 eV. That earlier state didn't go on to any larger supercell or hybrid, where it could be the lower. ", "To scale any error here, 0.1 eV is 2% of this crystal's gap in HSE06. The tests and other runs of ours that the methods' notes cite mostly used earlier builds of the programs."], "on r²SCAN": ["Aligned by the mean electrostatic potential, HSE06's valence-band top lies 0.65 eV below r²SCAN's, and its conduction-band bottom 0.08 eV above r²SCAN's, whose gap is 4.35 eV with the supercell's settings. Unless it is said below, a deep level stays put while those edges move, so its depth changes by that edge's shift.", "With r²SCAN, VASP also relaxed the states that are stable or nearly so in a larger supercell, of 240 atoms whose images lie 14.4 Å apart, and corrected them likewise. That changed their energies by −0.10 eV at +2, −0.04 eV at +1, −0.05 eV at 0, +0.03 eV at −1, +0.05 eV at −2 and −0.12 eV at −3. The results include those changes, while the structures and the relaxation that follows a capture are the first cell's. Any other charge takes the change of the nearest one that was repeated. Counting from the valence-band top, the first cell alone gave (+2/+1) at 2.71 eV; (+1/0) at 2.95 eV; (0/−2) at 4.47 eV. A still larger cell might move (−2/−3) by up to as much again, either way.", "The level (0/−2) takes more than one electron at once (negative U), and there the charge −1 lies 0.20 eV higher.", "At a charge of +2, it has 4 N at 1.96 to 2.01 Å, where Al had 4 N at 1.85 to 1.93 Å. At a charge of +1, with one unpaired electron and 76% of the atoms' spin on two N and one Sb, it has 4 N at 2.02 to 2.11 Å, where Al had 4 N at 1.85 to 1.93 Å. At a charge of 0, it has 4 N at 2.07 to 2.14 Å, where Al had 4 N at 1.85 to 1.93 Å, and lies 0.3 Å off the site. At a charge of −2, it has 3 N at 2.15 to 2.19 Å, where Al had 4 N at 1.85 to 1.93 Å (of which 1 N is now 2.84 Å away), and lies 0.4 Å off the site, and one N atom has moved 0.8 Å away from the defect's site. At a charge of −3, with one unpaired electron and 65% of the atoms' spin on one Sb and one N, it has 3 N at 2.22 to 2.44 Å, where Al had 4 N at 1.85 to 1.93 Å (of which 1 N is now 2.85 Å away), and lies 0.4 Å off the site, and one N atom has moved 0.8 Å away from the defect's site.", "These energies put the crystal 135 meV per atom above its competing phases of other formulas, so it is taken as level with them, which narrows the chemical potentials' range or fixes them.", "At a charge of +1 the defect can capture a hole from the valence-band top, which frees 2.76 eV. The atoms then move, by 2.3 amu^½ Å in mass-weighted distance, and give 1.20 eV to phonons, so the emission peaks at 1.56 eV. Of that relaxation, 0.23 eV is the correction for the cell's size, mostly for the ions' polarisation beyond it. The motion and its forces are only those within the cell. By the forces that set off that motion, the phonons' mean energy is 67 meV, and so the Huang–Rhys factor is 18. That makes the band 0.67 eV wide at half its height in the cold, and 0.72 eV at 300 K. The two states' parabolas cross 0.51 eV up, which is the classical barrier to capture without light. Any error in HSE06's gap passes into these energies. Stiff modes rule the phonons' mean energy, so the Huang–Rhys factor is a lower bound. In our tests of an earlier version of this method in GaN, emission peaks were 0.15 to 0.9 eV too low, or 4 to 26% of its gap.", "That near the conduction-band bottom, and at so high a charge, (−2/−3) may not lie in the gap at all, given the error of the correction for the cell's size.", "N₂ is taken as no richer than at 1000 K and 1 bar, and all else is at 0 K. With the Fermi level less than 0.66 eV above the valence-band top its energy is below zero, so it would form until it had pushed the Fermi level back. No growth is in equilibrium with so unstable a crystal. ", "At a charge of −4, where it isn't stable, the last carriers may be the band's own, which only so small a cell holds near the defect. The size correction reaches 1.7 eV in the first supercell, so the energy at a charge of −4 is less sure. The level (−2/−3) lies inside r²SCAN's own conduction band, and would leave the gap if it moved with that edge to HSE06's. By this method, the last electron at a charge of −3 is bound hardly more deeply, if at all, than one that traps itself in the perfect crystal, which gains perhaps 0.32 eV with its self-interaction avoided. So it may belong or pass to the host, and that charge may not be stable. The charge +1 is stable by only 0.09 eV, which is within this method's error, so it may not be stable at all. HSE06 often makes so wide a gap too narrow, by a few tenths of an eV or, in the widest, by over 2 eV, so levels may lie further from one edge or both than is given, and one just inside the true gap may be missed. The edges' error also passes into the formation energies of charged states, and of those with a shallow or localised carrier.", "The chemical potentials rest on energies at 0 K in r²SCAN, by our DFT code, of the elements, the host and any competing phases, each relaxed within its symmetry and searched for lower magnetic states in small cells. Those phases were picked from lists of known and predicted crystals by earlier calculations and learned potentials' estimates, so one may have been missed. Unmeasured cells that seem to be only the host with a little of the guest weren't counted."], "on HSE06": ["Our DFT code then relaxed the perfect cell and seven of the defect's structures in HSE06, on the same lattice. The perfect cell's atoms moved by up to 0.01 Å, which gained 0.01 eV, and the defect's structures were given the same moves beforehand. The valence-band top and the gap of 5.04 eV are HSE06's by our DFT code for the crystal's own cell, whose atoms were relaxed likewise, but on a k-mesh and with its symmetry kept. That narrowed the gap by 0.04 eV.", "At each structure's end our DFT code searched for a lower electronic state, with the net spin free. The atoms were held in that search, so it can miss a state that is lower only once they have moved. For the states that count it found none more than 0.03 eV lower.", "With r²SCAN, VASP also relaxed the states that are stable or nearly so in a larger supercell, of 240 atoms whose images lie 14.4 Å apart, and corrected them likewise. That changed their energies by −0.10 eV at +2, −0.04 eV at +1, −0.05 eV at 0, +0.03 eV at −1, +0.05 eV at −2 and −0.12 eV at −3. HSE06 wasn't run in that cell, and its energies at those charges are given the same changes. A still larger cell might move a level by up to as much again, either way. Any other charge takes the change of the nearest one that was repeated.", "As the Fermi level rises through the gap, the defect's charge goes from +2 to +1, then 0, then −2, then −3. (+2/+1) lies 2.75 eV above the valence-band top and 2.29 eV below the conduction-band bottom. (+1/0) lies 2.78 eV above the valence-band top and 2.27 eV below the conduction-band bottom. (0/−2) lies 4.41 eV above the valence-band top and 0.63 eV below the conduction-band bottom. It takes more than one electron at once (negative U), and there the charge −1 lies 0.29 eV higher. (−2/−3) lies 5.01 eV above the valence-band top and 0.04 eV below the conduction-band bottom.", "Counting from the valence-band top, the study from r²SCAN's energies, in HSE06's gap of 5.08 eV on r²SCAN's structure, has (+2/+1) at 2.76 eV; (+1/0) at 2.95 eV; (0/−2) at 4.52 eV; (−2/−3) at 5.07 eV.", "At a charge of +2, it has 4 N at 1.95 to 1.99 Å, where Al had 4 N at 1.85 to 1.93 Å. At a charge of +1, with one unpaired electron and 66% of the atoms' spin on one Sb and two N, it has 4 N at 2.00 to 2.09 Å, where Al had 4 N at 1.85 to 1.93 Å. At a charge of 0, it has 4 N at 2.05 to 2.13 Å, where Al had 4 N at 1.85 to 1.93 Å, and lies 0.3 Å off the site. At a charge of −2, it has 3 N at 2.13 to 2.18 Å, where Al had 4 N at 1.85 to 1.93 Å (of which 1 N is now 2.85 Å away), and lies 0.4 Å off the site, and one N atom has moved 0.8 Å away from the defect's site. At a charge of −3, with one unpaired electron and 52% of the atoms' spin on one Sb and one N, it has 3 N at 2.20 to 2.41 Å, where Al had 4 N at 1.85 to 1.93 Å (of which 1 N is now 2.86 Å away), and lies 0.4 Å off the site, and one N atom has moved 0.8 Å away from the defect's site.", "The defect's own relaxation in HSE06 gained 0.02 eV at +2, 0.02 eV at +1, 0.02 eV at 0, 0.02 eV at −1, 0.01 eV at −2, 0.02 eV at −3 and 0.02 eV at −4.", "At a charge of +1 the defect can capture a hole from the valence-band top, which frees 2.75 eV. The atoms then move, by 2.4 amu^½ Å in mass-weighted distance, and give 1.35 eV to phonons, so the emission peaks at 1.41 eV. Of that relaxation, 0.25 eV is the correction for the cell's size, mostly for the ions' polarisation beyond it. The motion and its forces are only those within the cell. By the forces that set off that motion, the phonons' mean energy is 70 meV, and so the Huang–Rhys factor is 19. That makes the band 0.72 eV wide at half its height in the cold, and 0.77 eV at 300 K. The two states' parabolas cross 0.37 eV up, which is the classical barrier to capture without light. Any error in HSE06's gap passes into these energies. Stiff modes rule the phonons' mean energy, so the Huang–Rhys factor is a lower bound. This hybrid's light, as it's calculated here, wasn't checked against measurement.", "That near the conduction-band bottom, and at so high a charge, (−2/−3) may not lie in the gap at all, given the error of the correction for the cell's size.", "The charge +1 is stable by only 0.01 eV, which is within this method's error, so it may not be stable at all. In the study in r²SCAN, the last electron at a charge of −3 is bound hardly more deeply, if at all, than one that traps itself in the perfect crystal, which gains perhaps 0.32 eV with its self-interaction avoided. So it may belong or pass to the host, and that charge may not be stable. HSE06 often makes so wide a gap too narrow, by a few tenths of an eV or, in the widest, by over 2 eV, so levels may lie further from one edge or both than is given, and one just inside the true gap may be missed."], "on DD-RSH-CAM": ["Our DFT code then relaxed the perfect cell and seven of the defect's structures in DD-RSH-CAM, on the same lattice. The perfect cell's atoms hardly moved. The valence-band top and the gap of 5.89 eV are DD-RSH-CAM's by our DFT code for the crystal's own cell, whose atoms were relaxed likewise, but on a k-mesh and with its symmetry kept. That hardly changed the gap. DD-RSH-CAM's share of exact exchange falls from 100% at short range to 23% at long range, which is the inverse of the crystal's electronic permittivity, and is half way between at 0.3 Å.", "At each structure's end our DFT code searched for a lower electronic state, with the net spin free. The atoms were held in that search, so it can miss a state that is lower only once they have moved. For the states that count it found none more than 0.03 eV lower.", "With r²SCAN, VASP also relaxed the states that are stable or nearly so in a larger supercell, of 240 atoms whose images lie 14.4 Å apart, and corrected them likewise. That changed their energies by −0.10 eV at +2, −0.04 eV at +1, −0.05 eV at 0, +0.03 eV at −1, +0.05 eV at −2 and −0.12 eV at −3. DD-RSH-CAM wasn't run in that cell, and its energies at those charges are given the same changes. A still larger cell might move a level by up to as much again, either way. Any other charge takes the change of the nearest one that was repeated.", "As the Fermi level rises through the gap, the defect's charge goes from +2 to +1, then 0, then −2, then −3. (+2/+1) lies 3.38 eV above the valence-band top and 2.52 eV below the conduction-band bottom. (+1/0) lies 3.41 eV above the valence-band top and 2.49 eV below the conduction-band bottom. (0/−2) lies 5.00 eV above the valence-band top and 0.90 eV below the conduction-band bottom. It takes more than one electron at once (negative U), and there the charge −1 lies 0.31 eV higher. (−2/−3) lies 5.45 eV above the valence-band top and 0.44 eV below the conduction-band bottom.", "Counting from the valence-band top, the study from r²SCAN's energies, in HSE06's gap of 5.1 eV, has (+2/+1) at 2.76 eV; (+1/0) at 2.95 eV; (0/−2) at 4.52 eV; (−2/−3) at 5.07 eV. That puts (+2/+1) 2.33 eV, (+1/0) 2.14 eV, (0/−2) 0.56 eV and (−2/−3) 0.02 eV below HSE06's conduction-band bottom.", "At a charge of +2, it has 4 N at 1.94 to 1.99 Å, where Al had 4 N at 1.85 to 1.93 Å. At a charge of +1, with one unpaired electron and 67% of the atoms' spin on one Sb and two N, it has 4 N at 2.00 to 2.09 Å, where Al had 4 N at 1.85 to 1.93 Å. At a charge of 0, it has 4 N at 2.04 to 2.13 Å, where Al had 4 N at 1.85 to 1.93 Å, and lies 0.3 Å off the site. At a charge of −2, it has 3 N at 2.12 to 2.18 Å, where Al had 4 N at 1.85 to 1.93 Å (of which 1 N is now 2.87 Å away), and lies 0.4 Å off the site, and one N atom has moved 0.9 Å away from the defect's site. At a charge of −3, with one unpaired electron and 54% of the atoms' spin on one Sb and one N, it has 3 N at 2.20 to 2.43 Å, where Al had 4 N at 1.85 to 1.93 Å (of which 1 N is now 2.91 Å away), and lies 0.5 Å off the site, and one N atom has moved 0.8 Å away from the defect's site.", "The defect's own relaxation in DD-RSH-CAM gained 0.04 eV at +2, 0.02 eV at +1, 0.03 eV at 0, 0.03 eV at −1, 0.02 eV at −2, 0.04 eV at −3 and 0.03 eV at −4.", "At a charge of +1 the defect can capture a hole from the valence-band top, which frees 3.38 eV. The atoms then move, by 2.4 amu^½ Å in mass-weighted distance, and give 1.42 eV to phonons, so the emission peaks at 1.96 eV. Of that relaxation, 0.26 eV is the correction for the cell's size, mostly for the ions' polarisation beyond it. The motion and its forces are only those within the cell. By the forces that set off that motion, the phonons' mean energy is 71 meV, and so the Huang–Rhys factor is 20. That makes the band 0.75 eV wide at half its height in the cold, and 0.80 eV at 300 K. The two states' parabolas cross 0.68 eV up, which is the classical barrier to capture without light. Any error in DD-RSH-CAM's gap passes into these energies. Stiff modes rule the phonons' mean energy, so the Huang–Rhys factor is a lower bound. This hybrid's light, as it's calculated here, wasn't checked against measurement.", "The charge +1 is stable by only 0.02 eV, which is within this method's error, so it may not be stable at all. In the study in r²SCAN, the last electron at a charge of −3 is bound hardly more deeply, if at all, than one that traps itself in the perfect crystal, which gains perhaps 0.32 eV with its self-interaction avoided. So it may belong or pass to the host, and that charge may not be stable."]}, "run_times": ["HSE06 single point, with a search for lower states, in our DFT code, 2 runs (96 atoms): 96 to 156 s each on 8 vCPUs (AMD EPYC).", "HSE06 relaxation, with a search for lower states, in our DFT code, 8 runs (96 atoms): 151 to 1,214 s each on 8 vCPUs (AMD EPYC, Intel Xeon).", "HSE06 band edges of the host in our DFT code (16 atoms): 18 s on 16 vCPUs (AMD EPYC).", "HSE06 relaxation of the host's own cell in our DFT code (16 atoms): 50 s on 8 vCPUs (AMD EPYC).", "HSE06 band edges of the host in our DFT code (16 atoms): 128 s on 8 vCPUs (Intel Xeon).", "DD-RSH-CAM single point, with a search for lower states, in our DFT code, 2 runs (96 atoms): 124 to 243 s each on 8 vCPUs (AMD EPYC).", "DD-RSH-CAM relaxation, with a search for lower states, in our DFT code, 8 runs (96 atoms): 151 to 2,697 s each on 8 vCPUs (AMD EPYC, Intel Xeon).", "DD-RSH-CAM band edges of the host in our DFT code (16 atoms): 27 s on 16 vCPUs (AMD EPYC).", "DD-RSH-CAM relaxation of the host's own cell in our DFT code (16 atoms): 93 s on 8 vCPUs (AMD EPYC).", "DD-RSH-CAM band edges of the host in our DFT code (16 atoms): 83 s on 8 vCPUs (AMD EPYC).", "HSE06 single point of a reference in our DFT code, 2 runs (1 to 2 atoms): 12 to 39 s each on 8 vCPUs (AMD EPYC).", "r²SCAN single point, with a search for lower states, in our DFT code, 6 runs (96 atoms): 30 to 100 s each on 8 vCPUs (AMD EPYC, Intel Xeon).", "r²SCAN single point of a reference in our DFT code, 2 runs (1 to 2 atoms): 3 to 6 s each on 8 vCPUs (AMD EPYC).", "G₀W₀ of the host in our DFT code (16 atoms): 20 s on 16 vCPUs (AMD EPYC).", "G₀W₀ of a doped supercell in our DFT code, 3 runs (96 atoms): 39 to 43 s each on 16 vCPUs (AMD EPYC)."]}